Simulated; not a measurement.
{"formula": "Pb2AsI", "space_group": "R-3m", "property": "electric field gradients and quadrupole couplings", "method": {"name": "r²SCAN+rVV10", "program": "dft", "known_error": "In our tests on 74 crystals, 83 quadrupole couplings of various elements lay typically 10% from the measured ones, and within 25% four times in five, though small ones can be far off."}, "notes": ["The gradients are for atoms at rest. Vzz is the tensor's principal value of largest size. A coupling is the size of eQVzz/h, for the isotope's tabulated quadrupole moment Q (Stone, IAEA, INDC(NDS)-0833, 2021).", "Spin–orbit coupling is left out, which can move the gradients at and beside Pb and I. In our tests it moved some heavy elements' by next to nothing, and Bi's in Bi₂Se₃ by over half.", "We haven't compared a gradient at Pb with measurement, so the known error doesn't cover it."], "caution": "Some of these results are doubtful; see the notes after them.", "structure": {"cell": {"a": 4.4, "c": 23.322}, "sites": [["Pb", "6c", 0, 0, 0.2672], ["As", "3a", 0, 0, 0], ["I", "3b", 0, 0, 0.5]], "relaxed_in": "r²SCAN+rVV10", "starting_structure": "a calculated one, made by putting other elements into a structure from the Materials Project or the Crystallography Open Database and relaxing it with the learned potential PET-OMat"}, "values": {"sites": {"Pb": {"Vzz_1e21_V_per_m2": 7.29, "asymmetry": 0.0}, "As": {"Vzz_1e21_V_per_m2": -4.67, "asymmetry": 0.0, "isotope": "75As", "quadrupole_coupling_size_MHz": 35.1, "highest_NQR_line_MHz": 17.5}, "I": {"Vzz_1e21_V_per_m2": 14.9, "asymmetry": 0.0, "Vzz_axis": "along c", "isotope": "127I", "quadrupole_coupling_size_MHz": 247, "highest_NQR_line_MHz": 74.2}}}, "ground_state": {"method": "r²SCAN+rVV10", "program": "dft", "energy_above_hull_meV_per_atom": 0, "magnetic_order": "none"}, "notes_on_the_results": {"notes": ["By Löwdin's projections, I's p orbital along the axis of Vzz holds 1.68 electrons, and the two across it 1.79 each on average. These counts move charge from anions to cations, so they compare only between sites with like neighbours, and to about 0.03 electron. In our tests an imbalance of under 0.2 electron followed the gradient poorly.", "At Pb and As, a coarser mesh of k-points may change the gradient by up to a quarter, or by 0.04 × 10²¹ V/m² where it is small.", "The remaining notes are on the crystal's structure and ground state.", "Spin–orbit coupling takes the ground state's density of states at the Fermi level from 0.03 to 0.06 per eV per atom."]}, "run_times": {"this_property": ["r²SCAN+rVV10 single point with electric field gradients, 2 runs (4 atoms): 11 s (3,200 k-points) and 24 s (8,788 k-points) on 16 vCPUs (Intel Xeon).", "r²SCAN+rVV10 single point (4 atoms, 1,728 k-points): 47 s on 4 vCPUs (Intel Xeon).", "Together these used 12 vCPU-minutes."]}}